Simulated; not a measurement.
{"formula": "TiGeO4", "space_group": "I-4m2", "property": "refractive index and optical absorption", "method": {"name": "r²SCAN by independent particles, moved to HSE06's gap, without excitons, local fields, phonons or spin–orbit coupling", "program": "dft", "known_error": "In our tests on 54 crystals with direct gaps over 1.2 eV, it missed the refractive index measured below the gap by 3% on average, while Abbe numbers were about a quarter too high, and absorption near the edge was often only half the measured."}, "notes": ["The onsets share the error of HSE06's gap. In our tests on 35 oxides of early transition metals to which it gave over 4 eV, HSE06's gap was always wider than the measured one, mostly an edge of absorption, by 1.0 eV on average.", "Coordinates of k are in the reciprocal axes of the conventional cell.", "The remaining notes are on the crystal's structure and ground state.", "The gap in r²SCAN is typically 20 to 30% too narrow, by our tests."], "values": {"refractive_index_at_long_wavelengths": 2.09, "electronic_permittivity": 4.35, "refractive_index_at_589_nm": 2.14, "refractive_index_at_589_nm_by_polarisation": {"across c": 2.12, "along c": 2.18}, "birefringence_at_long_wavelengths": 0.054, "birefringence_at_589_nm": 0.059, "abbe_number": 25, "onset_of_direct_absorption_at_1_per_μm_eV": 4.29, "onset_above_band_gap_eV": 0.26, "onset_of_direct_absorption_at_10_per_μm_eV": 4.71, "direct_absorption_at_589_nm_per_μm": 0, "efficiency_of_an_ideal_solar_cell_0.5_μm_thick_by_direct_absorption_percent": 0.0}, "structure": {"cell": {"a": 3.702, "c": 9.611}, "sites": [["Ti", "2a", 0, 0, 0], ["Ge", "2c", 0, 0.5, 0.25], ["O", "4e", 0, 0, 0.2089], ["O", "4f", 0, 0.5, 0.0539]], "relaxed_in": "r²SCAN", "starting_structure": "a calculated one from the Alexandria database"}, "ground_state": {"method": "r²SCAN", "program": "dft", "energy_above_hull_meV_per_atom": 57, "magnetic_order": "none"}, "notes_on_the_results": {"notes": ["Every transition is moved up by 1.22 eV, which makes the least direct gap 4.28 eV, as in HSE06. The band gap in HSE06 is 4.03 eV, and without phonons nothing is absorbed between the two.", "The transition across r²SCAN's least direct gap, at the zone-boundary point k = (0, 0, 1), is weak: its Kane energy 2|p|²/m is 0.76 eV, as a mean over polarisations (1.1 across c and 0.00 along c). That is summed over the 2 transitions within about 0.03 eV of the lowest. The first transition at that point whose mean Kane energy is 1 eV or more lies 1.39 eV higher.", "Some polarisation reaches 1 per μm at 4.28 eV, and at 4.67 eV all of them do, a spread of 0.39 eV. By axis, it is first reached at 4.28 eV across c and 4.67 eV along c.", "Up to 11 eV, the mean ε₂, smoothed, has peaks of 4.7 at 5.9 eV and 8.7 at 8.6 eV."]}, "run_times": {"this_property": ["HSE06 single point with band energies (6 atoms, 147 k-points, bands at 4 k-points): 13 s on 16 vCPUs (AMD EPYC).", "r²SCAN single point with independent-particle optics, 2 runs (6 atoms, 243 k-points): 6 s (1 k-point for the optics, 15 empty bands) and 18 s (22 empty bands) on 4 vCPUs (AMD EPYC).", "Together these used 5.1 vCPU-minutes."]}}